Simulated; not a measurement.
{"material": "amorphous BeHfO₃ on 4H-SiC", "family": "amorphous insulators on GaN and silicon carbide", "design": {"channel": "4H-SiC", "host": "Hf", "guest": "Be", "share": 0.5, "nitrogen": 0}, "what": "one periodic stack of amorphous BeHfO₃ and 4H-SiC(0001), with two interfaces", "formula": "Be22Hf22C120H24O78Si120", "method": "Quenched from the melt with the learned potential PET-MAD, and partly relaxed in r²SCAN with the channel's inner planes held. The barriers use this stack's line-up, HSE06 edges for the channel, and dielectric-dependent PBE0 edges for the vibrating glass. The channel is two mirrored halves, whose backs are capped with hydrogen and face each other across a gap.", "check_against_measurements": {"summary": "Barriers for holes were compared with 18 photoemission values from three groups, mostly of simple oxides on GaN. A change of insulator within one group's values was 0.63 eV off, against 1.03 eV for predicting no change, but among the metal oxides alone it was hardly better than predicting no change. Barriers for electrons failed the same check (1.6 eV off, no better than no change), and oxynitrides, the interface's own dipole and the other properties are unchecked.", "properties": {"barrier for holes": {"bar": "missed, with an error in a change of 0.63 eV, where 0.5 was allowed and predicting no change gives 1.03", "least_change_taken_as_resolved": "0.65 eV"}}, "failed": {"barrier for electrons": "an error in a change of 1.63 eV, against a bar of 0.50 and 1.60 for predicting no change"}}, "known_limit": "Against 12 measured cases on GaN and SiC, ten of this method's conduction edges were within about 0.8 eV, as often high as low. MgO's was about 3 eV too low, and that of an oxide of Al and Ti 1.5 eV too high. So a change in the barrier for electrons between insulators was no better than predicting none.", "caveats": ["By our own rule, a cell is partly crystallised if its cations' strongest Bragg peak is over half a perfect crystal's. Glassy ones have 0.15 to 0.4 of it, and some lie between.", "The hybrid's gaps of these glasses can miss those of real films by about 2 eV either way. Silica's is 9.9 eV against a measured 8.9 (Afanas'ev and Stesmans, 2000), and MgO's barriers on GaN are 2.3 eV for holes and 0.1 for electrons, against a measured 1.2 and 2.8 (Supardan and colleagues, 2019)."], "against_photoemission": "This very pair wasn't compared. In the check's Al₂Hf₂O₇ on 4H-SiC, the insulator's conduction edge over the channel's valence edge is 0.24 eV below one group's measured value, and the barrier for holes is 1.01 eV above one group's measured value. In the check's HfO₂ on 4H-SiC, the insulator's conduction edge over the channel's valence edge is 0.23 eV above one group's measured value, and the barrier for holes is 0.57 eV above one group's measured value. This design may miss by another amount.", "quench_ps": 13.8, "partly_crystallised": false, "strongest_bragg_peak_of_the_cations": 0.149, "barriers_ev": {"electrons": 1.388, "holes": 2.02}, "r2scan_gap_at_one_k_point_ev": 3.047, "largest_force_left_ev_angstrom": 0.544, "structure_from_learned_potential": {"lattice_angstrom": [[9.228, 5.328, 0.0], [-9.228, 5.328, 0.0], [0.0, 0.0, 43.799]], "sites_fractional": [["Si", 1.0, 0.5059, 0.6238], ["Si", 0.1667, 0.8414, 0.6271], ["Si", 0.9975, 0.0001, 0.629], ["Si", 0.1642, 0.3351, 0.6258], ["Si", 0.3345, 0.667, 0.6238], ["Si", 0.3362, 0.167, 0.6255], ["Si", 0.4977, 0.4976, 0.6271], ["Si", 0.6628, 0.8286, 0.6262], ["Si", 0.5003, 0.0004, 0.6247], ["Si", 0.6635, 0.3329, 0.6268], ["Si", 0.8342, 0.6697, 0.6248], ["Si", 0.8339, 0.176, 0.626], ["C", 0.1693, 0.6741, 0.6117], ["C", 0.3336, 0.0004, 0.6112], ["C", 0.1652, 0.166, 0.6133], ["C", 0.3334, 0.4995, 0.6115], ["C", 0.5013, 0.8343, 0.6106], ["C", 0.4995, 0.3348, 0.6117], ["C", 0.6644, 0.6641, 0.6114], ["C", 0.8318, 0.0021, 0.6141], ["C", 0.6647, 0.168, 0.6112], ["C", 0.8297, 0.5006, 0.6115], ["C", 0.0003, 0.8371, 0.6116], ["C", 0.0005, 0.3372, 0.6102], ["Si", 0.1673, 0.6687, 0.5683], ["Si", 0.333, 0.9996, 0.5681], ["Si", 0.1658, 0.1659, 0.5691], ["Si", 0.3335, 0.4996, 0.5683], ["Si", 0.5007, 0.8337, 0.5678], ["Si", 0.5001, 0.3339, 0.5684], ["Si", 0.6659, 0.6657, 0.5683], ["Si", 0.8333, 0.0003, 0.5693], ["Si", 0.6663, 0.167, 0.5682], ["Si", 0.832, 0.4997, 0.5683], ["Si", 0.0004, 0.8345, 0.5685], ["Si", 0.0001, 0.3338, 0.5679], ["C", 0.1667, 0.5, 0.5539], ["C", 0.3333, 0.8333, 0.5539], ["C", 0.1667, 1.0, 0.5539], ["C", 0.3333, 0.3333, 0.5539], ["C", 0.5, 0.6667, 0.5539], ["C", 0.5, 0.1667, 0.5539], ["C", 0.6667, 0.5, 0.5539], ["C", 0.8333, 0.8333, 0.5539], ["C", 0.6667, 1.0, 0.5539], ["C", 0.8333, 0.3333, 0.5539], ["C", 0.0, 0.6667, 0.5539], ["C", 0.0, 0.1667, 0.5539], ["Si", 0.1667, 0.5, 0.5107], ["Si", 0.3333, 0.8333, 0.5107], ["Si", 0.1667, 1.0, 0.5107], ["Si", 0.3333, 0.3333, 0.5107], ["Si", 0.5, 0.6667, 0.5107], ["Si", 0.5, 0.1667, 0.5107], ["Si", 0.6667, 0.5, 0.5107], ["Si", 0.8333, 0.8333, 0.5107], ["Si", 0.6667, 1.0, 0.5107], ["Si", 0.8333, 0.3333, 0.5107], ["Si", 0.0, 0.6667, 0.5107], ["Si", 0.0, 0.1667, 0.5107], ["C", 0.1667, 0.6667, 0.4963], ["C", 0.3333, 0.0, 0.4963], ["C", 0.1667, 0.1667, 0.4963], ["C", 0.3333, 0.5, 0.4963], ["C", 0.5, 0.8333, 0.4963], ["C", 0.5, 0.3333, 0.4963], ["C", 0.6667, 0.6667, 0.4963], ["C", 0.8333, 0.0, 0.4963], ["C", 0.6667, 0.1667, 0.4963], ["C", 0.8333, 0.5, 0.4963], ["C", 0.0, 0.8333, 0.4963], ["C", 0.0, 0.3333, 0.4963], ["Si", 0.1667, 0.6667, 0.4532], ["Si", 0.3333, 0.0, 0.4532], ["Si", 0.1667, 0.1667, 0.4532], ["Si", 0.3333, 0.5, 0.4532], ["Si", 0.5, 0.8333, 0.4532], ["Si", 0.5, 0.3333, 0.4532], ["Si", 0.6667, 0.6667, 0.4532], ["Si", 0.8333, 0.0, 0.4532], ["Si", 0.6667, 0.1667, 0.4532], ["Si", 0.8333, 0.5, 0.4532], ["Si", 0.0, 0.8333, 0.4532], ["Si", 0.0, 0.3333, 0.4532], ["C", 1.0, 0.5, 0.439], ["C", 0.1667, 0.8333, 0.439], ["C", 0.0, 0.0, 0.439], ["C", 0.1667, 0.3333, 0.439], ["C", 0.3333, 0.6667, 0.439], ["C", 0.3333, 0.1667, 0.439], ["C", 0.5, 0.5, 0.439], ["C", 0.6667, 0.8333, 0.439], ["C", 0.5, 1.0, 0.439], ["C", 0.6667, 0.3333, 0.439], ["C", 0.8333, 0.6667, 0.439], ["C", 0.8333, 0.1667, 0.439], ["Si", 1.0, 0.5, 0.3957], ["Si", 0.1667, 0.8333, 0.3957], ["Si", 0.0, 0.0, 0.3957], ["Si", 0.1667, 0.3333, 0.3957], ["Si", 0.3333, 0.6667, 0.3957], ["Si", 0.3333, 0.1667, 0.3957], ["Si", 0.5, 0.5, 0.3957], ["Si", 0.6667, 0.8333, 0.3957], ["Si", 0.5, 1.0, 0.3957], ["Si", 0.6667, 0.3333, 0.3957], ["Si", 0.8333, 0.6667, 0.3957], ["Si", 0.8333, 0.1667, 0.3957], ["C", 0.1667, 0.6667, 0.3813], ["C", 0.3333, 0.0, 0.3813], ["C", 0.1667, 0.1667, 0.3813], ["C", 0.3333, 0.5, 0.3813], ["C", 0.5, 0.8333, 0.3813], ["C", 0.5, 0.3333, 0.3813], ["C", 0.6667, 0.6667, 0.3813], ["C", 0.8333, 0.0, 0.3813], ["C", 0.6667, 0.1667, 0.3813], ["C", 0.8333, 0.5, 0.3813], ["C", 0.0, 0.8333, 0.3813], ["C", 0.0, 0.3333, 0.3813], ["H", 0.1667, 0.6667, 0.3569], ["H", 0.3333, 0.0, 0.3569], ["H", 0.1667, 0.1667, 0.3569], ["H", 0.3333, 0.5, 0.3569], ["H", 0.5, 0.8333, 0.3569], ["H", 0.5, 0.3333, 0.3569], ["H", 0.6667, 0.6667, 0.3569], ["H", 0.8333, 0.0, 0.3569], ["H", 0.6667, 0.1667, 0.3569], ["H", 0.8333, 0.5, 0.3569], ["H", 0.0, 0.8333, 0.3569], ["H", 0.0, 0.3333, 0.3569], ["Si", 0.9982, 0.4999, 0.0003], ["Si", 0.1704, 0.8381, 0.9998], ["Si", 0.0004, 0.0043, 0.9983], ["Si", 0.1647, 0.3323, 0.0016], ["Si", 0.3325, 0.6643, 0.9991], ["Si", 0.3287, 0.1652, 0.0016], ["Si", 0.4964, 0.502, 0.0046], ["Si", 0.6672, 0.8343, 0.9993], ["Si", 0.4957, 0.0048, 0.9971], ["Si", 0.6611, 0.3356, 0.9962], ["Si", 0.8245, 0.6642, 0.9974], ["Si", 0.8321, 0.1659, 0.9988], ["C", 0.1661, 0.6678, 0.0136], ["C", 0.3326, 0.0016, 0.0153], ["C", 0.1635, 0.1662, 0.0152], ["C", 0.3282, 0.4997, 0.0158], ["C", 0.4984, 0.8358, 0.0119], ["C", 0.4979, 0.3324, 0.0145], ["C", 0.6654, 0.6693, 0.0156], ["C", 0.8337, 0.0014, 0.0137], ["C", 0.6655, 0.1697, 0.0115], ["C", 0.8296, 0.4995, 0.0125], ["C", 0.9973, 0.8336, 0.0113], ["C", 0.9976, 0.3329, 0.0141], ["Si", 0.1668, 0.6671, 0.0572], ["Si", 0.3335, 0.0001, 0.0577], ["Si", 0.1657, 0.1661, 0.0579], ["Si", 0.3321, 0.5002, 0.0584], ["Si", 0.4997, 0.8341, 0.0564], ["Si", 0.5004, 0.3326, 0.0576], ["Si", 0.6674, 0.6679, 0.0579], ["Si", 0.8336, 0.0003, 0.0571], ["Si", 0.6664, 0.1676, 0.0562], ["Si", 0.832, 0.4995, 0.0565], ["Si", 0.9991, 0.8333, 0.0563], ["Si", 0.9992, 0.333, 0.0575], ["C", 0.1667, 0.5, 0.0717], ["C", 0.3333, 0.8333, 0.0717], ["C", 0.1667, 1.0, 0.0717], ["C", 0.3333, 0.3333, 0.0717], ["C", 0.5, 0.6667, 0.0717], ["C", 0.5, 0.1667, 0.0717], ["C", 0.6667, 0.5, 0.0717], ["C", 0.8333, 0.8333, 0.0717], ["C", 0.6667, 1.0, 0.0717], ["C", 0.8333, 0.3333, 0.0717], ["C", 0.0, 0.6667, 0.0717], ["C", 0.0, 0.1667, 0.0717], ["Si", 0.1667, 0.5, 0.115], ["Si", 0.3333, 0.8333, 0.115], ["Si", 0.1667, 1.0, 0.115], ["Si", 0.3333, 0.3333, 0.115], ["Si", 0.5, 0.6667, 0.115], ["Si", 0.5, 0.1667, 0.115], ["Si", 0.6667, 0.5, 0.115], ["Si", 0.8333, 0.8333, 0.115], ["Si", 0.6667, 1.0, 0.115], ["Si", 0.8333, 0.3333, 0.115], ["Si", 0.0, 0.6667, 0.115], ["Si", 0.0, 0.1667, 0.115], ["C", 0.1667, 0.6667, 0.1294], ["C", 0.3333, 0.0, 0.1294], ["C", 0.1667, 0.1667, 0.1294], ["C", 0.3333, 0.5, 0.1294], ["C", 0.5, 0.8333, 0.1294], ["C", 0.5, 0.3333, 0.1294], ["C", 0.6667, 0.6667, 0.1294], ["C", 0.8333, 0.0, 0.1294], ["C", 0.6667, 0.1667, 0.1294], ["C", 0.8333, 0.5, 0.1294], ["C", 0.0, 0.8333, 0.1294], ["C", 0.0, 0.3333, 0.1294], ["Si", 0.1667, 0.6667, 0.1725], ["Si", 0.3333, 0.0, 0.1725], ["Si", 0.1667, 0.1667, 0.1725], ["Si", 0.3333, 0.5, 0.1725], ["Si", 0.5, 0.8333, 0.1725], ["Si", 0.5, 0.3333, 0.1725], ["Si", 0.6667, 0.6667, 0.1725], ["Si", 0.8333, 0.0, 0.1725], ["Si", 0.6667, 0.1667, 0.1725], ["Si", 0.8333, 0.5, 0.1725], ["Si", 0.0, 0.8333, 0.1725], ["Si", 0.0, 0.3333, 0.1725], ["C", 1.0, 0.5, 0.1867], ["C", 0.1667, 0.8333, 0.1867], ["C", 0.0, 0.0, 0.1867], ["C", 0.1667, 0.3333, 0.1867], ["C", 0.3333, 0.6667, 0.1867], ["C", 0.3333, 0.1667, 0.1867], ["C", 0.5, 0.5, 0.1867], ["C", 0.6667, 0.8333, 0.1867], ["C", 0.5, 1.0, 0.1867], ["C", 0.6667, 0.3333, 0.1867], ["C", 0.8333, 0.6667, 0.1867], ["C", 0.8333, 0.1667, 0.1867], ["Si", 1.0, 0.5, 0.2299], ["Si", 0.1667, 0.8333, 0.2299], ["Si", 0.0, 0.0, 0.2299], ["Si", 0.1667, 0.3333, 0.2299], ["Si", 0.3333, 0.6667, 0.2299], ["Si", 0.3333, 0.1667, 0.2299], ["Si", 0.5, 0.5, 0.2299], ["Si", 0.6667, 0.8333, 0.2299], ["Si", 0.5, 1.0, 0.2299], ["Si", 0.6667, 0.3333, 0.2299], ["Si", 0.8333, 0.6667, 0.2299], ["Si", 0.8333, 0.1667, 0.2299], ["C", 0.1667, 0.6667, 0.2443], ["C", 0.3333, 0.0, 0.2443], ["C", 0.1667, 0.1667, 0.2443], ["C", 0.3333, 0.5, 0.2443], ["C", 0.5, 0.8333, 0.2443], ["C", 0.5, 0.3333, 0.2443], ["C", 0.6667, 0.6667, 0.2443], ["C", 0.8333, 0.0, 0.2443], ["C", 0.6667, 0.1667, 0.2443], ["C", 0.8333, 0.5, 0.2443], ["C", 0.0, 0.8333, 0.2443], ["C", 0.0, 0.3333, 0.2443], ["H", 0.1667, 0.6667, 0.2688], ["H", 0.3333, 0.0, 0.2688], ["H", 0.1667, 0.1667, 0.2688], ["H", 0.3333, 0.5, 0.2688], ["H", 0.5, 0.8333, 0.2688], ["H", 0.5, 0.3333, 0.2688], ["H", 0.6667, 0.6667, 0.2688], ["H", 0.8333, 0.0, 0.2688], ["H", 0.6667, 0.1667, 0.2688], ["H", 0.8333, 0.5, 0.2688], ["H", 0.0, 0.8333, 0.2688], ["H", 0.0, 0.3333, 0.2688], ["O", 0.4727, 0.8169, 0.854], ["O", 0.285, 0.7581, 0.8972], ["O", 0.8296, 0.7193, 0.7641], ["O", 0.6359, 0.2012, 0.7766], ["Hf", 0.3504, 0.5616, 0.7959], ["O", 0.8989, 0.1427, 0.904], ["Hf", 0.0169, 0.0819, 0.7153], ["Be", 0.8656, 0.0162, 0.7648], ["O", 0.9303, 0.9146, 0.8934], ["O", 0.875, 0.325, 0.8265], ["O", 0.7796, 0.0362, 0.8522], ["O", 0.8359, 0.2098, 0.6624], ["O", 0.0877, 0.3398, 0.8671], ["O", 0.3632, 0.0785, 0.9097], ["Hf", 0.5404, 0.52, 0.8707], ["O", 0.2942, 0.9496, 0.8446], ["Be", 0.4129, 0.8289, 0.675], ["Hf", 0.0506, 0.4151, 0.6898], ["O", 0.6676, 0.6758, 0.7109], ["O", 0.8222, 0.9381, 0.7324], ["O", 0.306, 0.1487, 0.964], ["O", 0.8296, 0.4641, 0.7715], ["O", 0.4505, 0.8296, 0.7086], ["Be", 0.511, 0.0132, 0.7049], ["Hf", 0.3468, 0.465, 0.9337], ["O", 0.0714, 0.6997, 0.7881], ["O", 0.0464, 0.0958, 0.7623], ["Hf", 0.2199, 0.0468, 0.8201], ["Be", 0.2668, 0.0285, 0.6866], ["Hf", 0.9463, 0.5381, 0.8174], ["O", 0.1972, 0.3937, 0.7709], ["O", 0.4014, 0.64, 0.7489], ["O", 0.9698, 0.8046, 0.7147], ["Hf", 0.4333, 0.3041, 0.7015], ["O", 0.7351, 0.5261, 0.8823], ["O", 0.7861, 0.6435, 0.9613], ["Hf", 0.4685, 0.6338, 0.6999], ["O", 0.244, 0.2537, 0.9159], ["O", 0.3522, 0.6778, 0.6614], ["Be", 0.0645, 0.2322, 0.7806], ["Hf", 0.1675, 0.6814, 0.9357], ["O", 0.4788, 0.025, 0.9607], ["O", 0.0152, 0.0293, 0.9597], ["O", 0.4296, 0.2238, 0.8037], ["O", 0.1989, 0.8499, 0.9625], ["O", 0.3536, 0.7562, 0.7975], ["O", 0.1478, 0.5159, 0.8237], ["Be", 0.3152, 0.7134, 0.7313], ["O", 0.3781, 0.5152, 0.8409], ["O", 0.3221, 0.64, 0.9615], ["O", 0.6868, 0.8429, 0.9623], ["O", 0.0081, 0.6927, 0.9166], ["Hf", 0.0061, 0.1206, 0.8636], ["O", 0.3574, 0.4259, 0.7165], ["Be", 0.7288, 0.0688, 0.8859], ["O", 0.0259, 0.6554, 0.8544], ["Hf", 0.4127, 0.9567, 0.8797], ["Hf", 0.9186, 0.7148, 0.8817], ["O", 0.2001, 0.1309, 0.8599], ["O", 0.8761, 0.186, 0.7708], ["O", 0.4933, 0.4893, 0.6654], ["Hf", 0.6013, 0.4043, 0.7827], ["O", 0.5446, 0.4666, 0.9188], ["O", 0.3538, 0.1603, 0.6623], ["O", 0.0093, 0.4967, 0.9623], ["Be", 0.7282, 0.7201, 0.6783], ["O", 0.7635, 0.5579, 0.8182], ["Hf", 0.8259, 0.9521, 0.9293], ["O", 0.6529, 0.3159, 0.6642], ["O", 0.1609, 0.4916, 0.915], ["O", 0.831, 0.3683, 0.9091], ["O", 0.4935, 0.5056, 0.9676], ["O", 0.1607, 0.8677, 0.6653], ["O", 0.6816, 0.7307, 0.8514], ["O", 0.3775, 0.0309, 0.7133], ["O", 0.6431, 0.3536, 0.9583], ["O", 0.9287, 0.4739, 0.7202], ["Be", 0.8032, 0.782, 0.7326], ["O", 0.1706, 0.3207, 0.9636], ["Be", 0.3021, 0.9508, 0.7433], ["Hf", 0.7559, 0.1174, 0.8108], ["O", 0.8442, 0.6946, 0.6624], ["Be", 0.6352, 0.5118, 0.951], ["Be", 0.9952, 0.825, 0.6788], ["O", 0.4722, 0.3039, 0.8736], ["Be", 0.2424, 0.7961, 0.7816], ["O", 0.0041, 0.5234, 0.6602], ["Be", 0.3555, 0.0456, 0.9464], ["Be", 0.4815, 0.1045, 0.7931], ["Hf", 0.9613, 0.3289, 0.9299], ["Be", 0.7114, 0.2213, 0.6781], ["O", 0.4938, 0.9836, 0.6625], ["O", 0.9901, 0.9812, 0.6671], ["O", 0.541, 0.0271, 0.8168], ["Hf", 0.9735, 0.657, 0.7458], ["O", 0.2164, 0.7772, 0.7424], ["O", 0.0321, 0.2015, 0.8178], ["Hf", 0.7947, 0.2823, 0.7441], ["O", 0.9937, 0.9042, 0.824], ["O", 0.5355, 0.5483, 0.7903], ["O", 0.224, 0.1337, 0.7084], ["Hf", 0.6255, 0.3171, 0.9068], ["Be", 0.0413, 0.3477, 0.8322], ["Be", 0.6334, 0.845, 0.8649], ["O", 0.6476, 0.7937, 0.6633], ["O", 0.7615, 0.9309, 0.7935], ["Be", 0.4482, 0.8638, 0.822], ["O", 0.4161, 0.5817, 0.8949], ["O", 0.22, 0.5568, 0.7133], ["Hf", 0.2464, 0.5632, 0.8686], ["O", 0.5608, 0.3564, 0.7379], ["O", 0.6173, 0.1275, 0.8866], ["O", 0.9722, 0.2407, 0.7167], ["O", 0.6611, 0.9046, 0.8995], ["O", 0.6633, 0.1539, 0.7104], ["Be", 0.3146, 0.1924, 0.8903], ["Hf", 0.7908, 0.7652, 0.8084], ["Be", 0.2719, 0.4738, 0.7397], ["O", 0.8445, 0.1659, 0.9611], ["O", 0.3116, 0.977, 0.7793], ["O", 0.1553, 0.3425, 0.6626], ["Be", 0.1792, 0.1723, 0.9485]]}, "structure_after_r2scan": {"lattice_angstrom": [[9.228, 5.328, 0.0], [-9.228, 5.328, 0.0], [0.0, 0.0, 43.799]], "sites_fractional": [["Si", 0.0013, 0.5031, 0.6248], ["Si", 0.1676, 0.8386, 0.6267], ["Si", 0.9984, 0.9977, 0.6292], ["Si", 0.1653, 0.3326, 0.626], ["Si", 0.335, 0.664, 0.6241], ["Si", 0.3366, 0.1636, 0.6248], ["Si", 0.499, 0.4956, 0.6263], ["Si", 0.6643, 0.8271, 0.6262], ["Si", 0.5005, 0.9972, 0.6248], ["Si", 0.6634, 0.3306, 0.6269], ["Si", 0.8358, 0.6681, 0.6247], ["Si", 0.8349, 0.1741, 0.6261], ["C", 0.1695, 0.6711, 0.612], ["C", 0.3344, 0.9976, 0.6109], ["C", 0.1661, 0.1639, 0.6133], ["C", 0.3338, 0.4973, 0.6114], ["C", 0.5017, 0.8317, 0.6108], ["C", 0.5, 0.3324, 0.6114], ["C", 0.6662, 0.663, 0.6113], ["C", 0.8329, 0.0007, 0.6143], ["C", 0.6651, 0.1658, 0.6114], ["C", 0.8312, 0.4985, 0.612], ["C", 0.0013, 0.8354, 0.6115], ["C", 0.0016, 0.3354, 0.6106], ["Si", 0.1673, 0.6681, 0.5684], ["Si", 0.3331, 0.9989, 0.568], ["Si", 0.1658, 0.1655, 0.569], ["Si", 0.3334, 0.4992, 0.5682], ["Si", 0.5007, 0.8332, 0.5679], ["Si", 0.5003, 0.3335, 0.5683], ["Si", 0.6662, 0.6656, 0.5682], ["Si", 0.8335, 0.0001, 0.5694], ["Si", 0.6662, 0.1665, 0.5683], ["Si", 0.8323, 0.4992, 0.5685], ["Si", 0.0006, 0.8343, 0.5684], ["Si", 0.0003, 0.3336, 0.5681], ["C", 0.1667, 0.5, 0.5539], ["C", 0.3333, 0.8333, 0.5539], ["C", 0.1667, 1.0, 0.5539], ["C", 0.3333, 0.3333, 0.5539], ["C", 0.5, 0.6667, 0.5539], ["C", 0.5, 0.1667, 0.5539], ["C", 0.6667, 0.5, 0.5539], ["C", 0.8333, 0.8333, 0.5539], ["C", 0.6667, 1.0, 0.5539], ["C", 0.8333, 0.3333, 0.5539], ["C", 0.0, 0.6667, 0.5539], ["C", 0.0, 0.1667, 0.5539], ["Si", 0.1667, 0.5, 0.5107], ["Si", 0.3333, 0.8333, 0.5107], ["Si", 0.1667, 1.0, 0.5107], ["Si", 0.3333, 0.3333, 0.5107], ["Si", 0.5, 0.6667, 0.5107], ["Si", 0.5, 0.1667, 0.5107], ["Si", 0.6667, 0.5, 0.5107], ["Si", 0.8333, 0.8333, 0.5107], ["Si", 0.6667, 1.0, 0.5107], ["Si", 0.8333, 0.3333, 0.5107], ["Si", 0.0, 0.6667, 0.5107], ["Si", 0.0, 0.1667, 0.5107], ["C", 0.1667, 0.6667, 0.4963], ["C", 0.3333, 0.0, 0.4963], ["C", 0.1667, 0.1667, 0.4963], ["C", 0.3333, 0.5, 0.4963], ["C", 0.5, 0.8333, 0.4963], ["C", 0.5, 0.3333, 0.4963], ["C", 0.6667, 0.6667, 0.4963], ["C", 0.8333, 0.0, 0.4963], ["C", 0.6667, 0.1667, 0.4963], ["C", 0.8333, 0.5, 0.4963], ["C", 0.0, 0.8333, 0.4963], ["C", 0.0, 0.3333, 0.4963], ["Si", 0.1667, 0.6667, 0.4532], ["Si", 0.3333, 0.0, 0.4532], ["Si", 0.1667, 0.1667, 0.4532], ["Si", 0.3333, 0.5, 0.4532], ["Si", 0.5, 0.8333, 0.4532], ["Si", 0.5, 0.3333, 0.4532], ["Si", 0.6667, 0.6667, 0.4532], ["Si", 0.8333, 0.0, 0.4532], ["Si", 0.6667, 0.1667, 0.4532], ["Si", 0.8333, 0.5, 0.4532], ["Si", 0.0, 0.8333, 0.4532], ["Si", 0.0, 0.3333, 0.4532], ["C", 1.0, 0.5, 0.439], ["C", 0.1667, 0.8333, 0.439], ["C", 0.0, 0.0, 0.439], ["C", 0.1667, 0.3333, 0.439], ["C", 0.3333, 0.6667, 0.439], ["C", 0.3333, 0.1667, 0.439], ["C", 0.5, 0.5, 0.439], ["C", 0.6667, 0.8333, 0.439], ["C", 0.5, 1.0, 0.439], ["C", 0.6667, 0.3333, 0.439], ["C", 0.8333, 0.6667, 0.439], ["C", 0.8333, 0.1667, 0.439], ["Si", 1.0, 0.5, 0.3957], ["Si", 0.1667, 0.8333, 0.3957], ["Si", 0.0, 0.0, 0.3957], ["Si", 0.1667, 0.3333, 0.3957], ["Si", 0.3333, 0.6667, 0.3957], ["Si", 0.3333, 0.1667, 0.3957], ["Si", 0.5, 0.5, 0.3957], ["Si", 0.6667, 0.8333, 0.3957], ["Si", 0.5, 1.0, 0.3957], ["Si", 0.6667, 0.3333, 0.3957], ["Si", 0.8333, 0.6667, 0.3957], ["Si", 0.8333, 0.1667, 0.3957], ["C", 0.1667, 0.6667, 0.3813], ["C", 0.3333, 0.0, 0.3813], ["C", 0.1667, 0.1667, 0.3813], ["C", 0.3333, 0.5, 0.3813], ["C", 0.5, 0.8333, 0.3813], ["C", 0.5, 0.3333, 0.3813], ["C", 0.6667, 0.6667, 0.3813], ["C", 0.8333, 0.0, 0.3813], ["C", 0.6667, 0.1667, 0.3813], ["C", 0.8333, 0.5, 0.3813], ["C", 0.0, 0.8333, 0.3813], ["C", 0.0, 0.3333, 0.3813], ["H", 0.1667, 0.6667, 0.3569], ["H", 0.3333, 0.0, 0.3569], ["H", 0.1667, 0.1667, 0.3569], ["H", 0.3333, 0.5, 0.3569], ["H", 0.5, 0.8333, 0.3569], ["H", 0.5, 0.3333, 0.3569], ["H", 0.6667, 0.6667, 0.3569], ["H", 0.8333, 0.0, 0.3569], ["H", 0.6667, 0.1667, 0.3569], ["H", 0.8333, 0.5, 0.3569], ["H", 0.0, 0.8333, 0.3569], ["H", 0.0, 0.3333, 0.3569], ["Si", 0.0002, 0.4984, 0.9999], ["Si", 0.1713, 0.8363, 0.9998], ["Si", 0.0008, 0.0034, 0.9987], ["Si", 0.166, 0.3311, 0.0018], ["Si", 0.3345, 0.6628, 0.9991], ["Si", 0.3299, 0.1633, 0.0018], ["Si", 0.4982, 0.5012, 0.0044], ["Si", 0.6689, 0.8351, 0.9993], ["Si", 0.4974, 0.0037, 0.9977], ["Si", 0.6638, 0.3351, 0.9967], ["Si", 0.8266, 0.6655, 0.9973], ["Si", 0.8325, 0.1674, 0.0002], ["C", 0.1675, 0.6667, 0.0134], ["C", 0.333, 0.9999, 0.0155], ["C", 0.1648, 0.1654, 0.0153], ["C", 0.3301, 0.4984, 0.0158], ["C", 0.4997, 0.8348, 0.0121], ["C", 0.4991, 0.3316, 0.0144], ["C", 0.6668, 0.669, 0.0154], ["C", 0.8346, 0.0016, 0.014], ["C", 0.6654, 0.1691, 0.0126], ["C", 0.8322, 0.5003, 0.0121], ["C", 0.9987, 0.8331, 0.0114], ["C", 0.0001, 0.3334, 0.0147], ["Si", 0.167, 0.6668, 0.057], ["Si", 0.3334, 0.9997, 0.0578], ["Si", 0.1658, 0.1659, 0.0579], ["Si", 0.3323, 0.4999, 0.0582], ["Si", 0.4999, 0.8338, 0.0564], ["Si", 0.5004, 0.3322, 0.0575], ["Si", 0.6675, 0.6678, 0.0578], ["Si", 0.8338, 0.0002, 0.0571], ["Si", 0.6661, 0.1674, 0.0565], ["Si", 0.8326, 0.4997, 0.0564], ["Si", 0.9993, 0.833, 0.0563], ["Si", 1.0, 0.3333, 0.0576], ["C", 0.1667, 0.5, 0.0717], ["C", 0.3333, 0.8333, 0.0717], ["C", 0.1667, 1.0, 0.0717], ["C", 0.3333, 0.3333, 0.0717], ["C", 0.5, 0.6667, 0.0717], ["C", 0.5, 0.1667, 0.0717], ["C", 0.6667, 0.5, 0.0717], ["C", 0.8333, 0.8333, 0.0717], ["C", 0.6667, 1.0, 0.0717], ["C", 0.8333, 0.3333, 0.0717], ["C", 0.0, 0.6667, 0.0717], ["C", 0.0, 0.1667, 0.0717], ["Si", 0.1667, 0.5, 0.115], ["Si", 0.3333, 0.8333, 0.115], ["Si", 0.1667, 1.0, 0.115], ["Si", 0.3333, 0.3333, 0.115], ["Si", 0.5, 0.6667, 0.115], ["Si", 0.5, 0.1667, 0.115], ["Si", 0.6667, 0.5, 0.115], ["Si", 0.8333, 0.8333, 0.115], ["Si", 0.6667, 1.0, 0.115], ["Si", 0.8333, 0.3333, 0.115], ["Si", 0.0, 0.6667, 0.115], ["Si", 0.0, 0.1667, 0.115], ["C", 0.1667, 0.6667, 0.1294], ["C", 0.3333, 0.0, 0.1294], ["C", 0.1667, 0.1667, 0.1294], ["C", 0.3333, 0.5, 0.1294], ["C", 0.5, 0.8333, 0.1294], ["C", 0.5, 0.3333, 0.1294], ["C", 0.6667, 0.6667, 0.1294], ["C", 0.8333, 0.0, 0.1294], ["C", 0.6667, 0.1667, 0.1294], ["C", 0.8333, 0.5, 0.1294], ["C", 0.0, 0.8333, 0.1294], ["C", 0.0, 0.3333, 0.1294], ["Si", 0.1667, 0.6667, 0.1725], ["Si", 0.3333, 0.0, 0.1725], ["Si", 0.1667, 0.1667, 0.1725], ["Si", 0.3333, 0.5, 0.1725], ["Si", 0.5, 0.8333, 0.1725], ["Si", 0.5, 0.3333, 0.1725], ["Si", 0.6667, 0.6667, 0.1725], ["Si", 0.8333, 0.0, 0.1725], ["Si", 0.6667, 0.1667, 0.1725], ["Si", 0.8333, 0.5, 0.1725], ["Si", 0.0, 0.8333, 0.1725], ["Si", 0.0, 0.3333, 0.1725], ["C", 1.0, 0.5, 0.1867], ["C", 0.1667, 0.8333, 0.1867], ["C", 0.0, 0.0, 0.1867], ["C", 0.1667, 0.3333, 0.1867], ["C", 0.3333, 0.6667, 0.1867], ["C", 0.3333, 0.1667, 0.1867], ["C", 0.5, 0.5, 0.1867], ["C", 0.6667, 0.8333, 0.1867], ["C", 0.5, 1.0, 0.1867], ["C", 0.6667, 0.3333, 0.1867], ["C", 0.8333, 0.6667, 0.1867], ["C", 0.8333, 0.1667, 0.1867], ["Si", 1.0, 0.5, 0.2299], ["Si", 0.1667, 0.8333, 0.2299], ["Si", 0.0, 0.0, 0.2299], ["Si", 0.1667, 0.3333, 0.2299], ["Si", 0.3333, 0.6667, 0.2299], ["Si", 0.3333, 0.1667, 0.2299], ["Si", 0.5, 0.5, 0.2299], ["Si", 0.6667, 0.8333, 0.2299], ["Si", 0.5, 1.0, 0.2299], ["Si", 0.6667, 0.3333, 0.2299], ["Si", 0.8333, 0.6667, 0.2299], ["Si", 0.8333, 0.1667, 0.2299], ["C", 0.1667, 0.6667, 0.2443], ["C", 0.3333, 0.0, 0.2443], ["C", 0.1667, 0.1667, 0.2443], ["C", 0.3333, 0.5, 0.2443], ["C", 0.5, 0.8333, 0.2443], ["C", 0.5, 0.3333, 0.2443], ["C", 0.6667, 0.6667, 0.2443], ["C", 0.8333, 0.0, 0.2443], ["C", 0.6667, 0.1667, 0.2443], ["C", 0.8333, 0.5, 0.2443], ["C", 0.0, 0.8333, 0.2443], ["C", 0.0, 0.3333, 0.2443], ["H", 0.1667, 0.6667, 0.2688], ["H", 0.3333, 0.0, 0.2688], ["H", 0.1667, 0.1667, 0.2688], ["H", 0.3333, 0.5, 0.2688], ["H", 0.5, 0.8333, 0.2688], ["H", 0.5, 0.3333, 0.2688], ["H", 0.6667, 0.6667, 0.2688], ["H", 0.8333, 0.0, 0.2688], ["H", 0.6667, 0.1667, 0.2688], ["H", 0.8333, 0.5, 0.2688], ["H", 0.0, 0.8333, 0.2688], ["H", 0.0, 0.3333, 0.2688], ["O", 0.485, 0.8146, 0.8546], ["O", 0.3026, 0.751, 0.8998], ["O", 0.8438, 0.7101, 0.7649], ["O", 0.6236, 0.1931, 0.7726], ["Hf", 0.3739, 0.5597, 0.798], ["O", 0.9128, 0.1165, 0.9084], ["Hf", 0.0245, 0.079, 0.7146], ["Be", 0.8826, 0.0116, 0.7659], ["O", 0.9419, 0.8874, 0.892], ["O", 0.8978, 0.3043, 0.8234], ["O", 0.8137, 0.0472, 0.8543], ["O", 0.837, 0.2088, 0.6626], ["O", 0.0955, 0.3252, 0.8669], ["O", 0.3513, 0.0526, 0.911], ["Hf", 0.5436, 0.5015, 0.8718], ["O", 0.3171, 0.9336, 0.8444], ["Be", 0.4189, 0.8219, 0.6753], ["Hf", 0.0596, 0.4127, 0.691], ["O", 0.6804, 0.6754, 0.7107], ["O", 0.839, 0.9293, 0.7335], ["O", 0.3054, 0.1422, 0.9643], ["O", 0.8263, 0.4515, 0.7748], ["O", 0.4595, 0.823, 0.7088], ["Be", 0.5143, 0.0075, 0.7039], ["Hf", 0.351, 0.464, 0.9337], ["O", 0.0864, 0.6805, 0.7881], ["O", 0.0618, 0.0946, 0.7613], ["Hf", 0.2278, 0.0299, 0.8227], ["Be", 0.2713, 0.0222, 0.6864], ["Hf", 0.9758, 0.5195, 0.8179], ["O", 0.24, 0.3832, 0.7719], ["O", 0.4198, 0.6354, 0.7497], ["O", 0.9789, 0.7912, 0.7149], ["Hf", 0.4403, 0.3017, 0.6979], ["O", 0.746, 0.5134, 0.8835], ["O", 0.7932, 0.6537, 0.9605], ["Hf", 0.4813, 0.6318, 0.6996], ["O", 0.2487, 0.2461, 0.916], ["O", 0.3529, 0.671, 0.6618], ["Be", 0.1253, 0.2246, 0.7832], ["Hf", 0.1669, 0.6735, 0.9356], ["O", 0.4798, 0.0215, 0.9614], ["O", 0.0157, 0.0247, 0.96], ["O", 0.4306, 0.2103, 0.8033], ["O", 0.1996, 0.8463, 0.9621], ["O", 0.3636, 0.7477, 0.7994], ["O", 0.1662, 0.4923, 0.8204], ["Be", 0.3265, 0.704, 0.7319], ["O", 0.3871, 0.5, 0.8413], ["O", 0.3252, 0.6351, 0.9617], ["O", 0.6915, 0.8449, 0.9625], ["O", 0.0159, 0.6823, 0.913], ["Hf", 0.0239, 0.1072, 0.8676], ["O", 0.3706, 0.4237, 0.7154], ["Be", 0.7428, 0.0511, 0.8882], ["O", 0.071, 0.6122, 0.8581], ["Hf", 0.4242, 0.9485, 0.8834], ["Hf", 0.935, 0.6933, 0.8747], ["O", 0.2167, 0.1129, 0.8625], ["O", 0.8531, 0.1504, 0.77], ["O", 0.4964, 0.4847, 0.6645], ["Hf", 0.5972, 0.3763, 0.7786], ["O", 0.5556, 0.4701, 0.9188], ["O", 0.3563, 0.1522, 0.6614], ["O", 0.0146, 0.4922, 0.9622], ["Be", 0.74, 0.7273, 0.6783], ["O", 0.842, 0.5946, 0.8292], ["Hf", 0.8346, 0.9117, 0.9287], ["O", 0.6496, 0.3124, 0.6646], ["O", 0.1664, 0.4835, 0.915], ["O", 0.8474, 0.3566, 0.9089], ["O", 0.4981, 0.504, 0.9674], ["O", 0.1628, 0.8637, 0.665], ["O", 0.6804, 0.7114, 0.8523], ["O", 0.3783, 0.019, 0.7129], ["O", 0.6531, 0.3579, 0.9584], ["O", 0.9347, 0.4622, 0.7229], ["Be", 0.8203, 0.7742, 0.7329], ["O", 0.1711, 0.3165, 0.9634], ["Be", 0.3082, 0.9396, 0.7432], ["Hf", 0.7658, 0.0921, 0.8128], ["O", 0.8486, 0.6932, 0.6623], ["Be", 0.6414, 0.515, 0.9508], ["Be", 0.0012, 0.8157, 0.6791], ["O", 0.4847, 0.2869, 0.8768], ["Be", 0.2552, 0.7842, 0.7815], ["O", 0.0088, 0.5179, 0.6614], ["Be", 0.3457, 0.0268, 0.948], ["Be", 0.4842, 0.0908, 0.7923], ["Hf", 0.9715, 0.3135, 0.9315], ["Be", 0.7129, 0.2197, 0.678], ["O", 0.4952, 0.9769, 0.6627], ["O", 0.9911, 0.9772, 0.6675], ["O", 0.5561, 0.0227, 0.8149], ["Hf", 0.9816, 0.6454, 0.7471], ["O", 0.2277, 0.767, 0.7426], ["O", 0.0762, 0.1902, 0.8176], ["Hf", 0.7955, 0.2648, 0.7447], ["O", 0.0112, 0.8837, 0.8276], ["O", 0.5784, 0.5507, 0.795], ["O", 0.2314, 0.1313, 0.7073], ["Hf", 0.6481, 0.3177, 0.909], ["Be", 0.0649, 0.3252, 0.8306], ["Be", 0.6168, 0.8042, 0.8681], ["O", 0.6514, 0.7928, 0.6636], ["O", 0.7897, 0.9209, 0.7962], ["Be", 0.4433, 0.8637, 0.8248], ["O", 0.419, 0.5725, 0.8941], ["O", 0.2296, 0.5472, 0.7156], ["Hf", 0.2409, 0.5513, 0.8689], ["O", 0.5645, 0.3536, 0.7349], ["O", 0.6303, 0.112, 0.8909], ["O", 0.9753, 0.2341, 0.717], ["O", 0.6732, 0.884, 0.8994], ["O", 0.6656, 0.1477, 0.7099], ["Be", 0.3243, 0.1767, 0.8927], ["Hf", 0.7941, 0.741, 0.8094], ["Be", 0.2954, 0.4696, 0.7406], ["O", 0.8433, 0.1787, 0.9633], ["O", 0.3192, 0.963, 0.7794], ["O", 0.1577, 0.3373, 0.6631], ["Be", 0.1826, 0.1685, 0.9487]]}, "definitions": "The barrier for holes is the channel's valence edge less the insulator's, and that for electrons is the insulator's conduction edge less the channel's. By our own rule, the glass's valence edge passes over one filled level for every 20 anions, which in oxides usually puts it 0.2 to 0.7 eV under the highest, and with nitrogen can put it further. Its conduction edge passes over up to as many empty levels that are spread over fewer than ten atoms.", "run_times": ["r²SCAN and HSE06 on the channel's crystal (8 atoms): 8 s on 16 vCPUs (Intel Xeon).", "melt, quench and vibrations of the glass with PET-MAD, 6 runs (115 atoms): 3,082 to 3,896 s each on 4 vCPUs (AMD EPYC).", "r²SCAN relaxation of the glass in the DFT code, 6 runs (115 atoms): 161 to 520 s each on 16 vCPUs (AMD EPYC, Intel Xeon).", "levels of the glass in the DFT code, once with HSE06 and twice with dielectric-dependent PBE0, 6 runs (115 atoms): 367 to 739 s each on 16 vCPUs (AMD EPYC, Intel Xeon).", "melt and quench of the insulator on the channel with PET-MAD, 10 runs (290 atoms): 1,060 to 2,230 s each on 16 vCPUs (AMD EPYC, Intel Xeon).", "r²SCAN relaxation of the stack in the DFT code, 10 runs (386 atoms): 201 to 643 s each on 16 vCPUs (AMD EPYC, Intel Xeon)."]}